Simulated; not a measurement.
{"series": "Substitutional Zn at the perfect screw dislocation (glide set) in diamond-cubic elements", "what_changes": "the host", "about": "These values are gathered from the members' own records, and the series may have further members that aren't given here. A pair of members is compared in the methods that have both. The methods disagree on it if two put it in opposite orders, each by more than any stated margin, and it's otherwise too close to tell if one is within that margin. Signs are counted likewise. A percentage is null where the mean size is within the margin. Agreement between methods doesn't show that they're right.", "quantities": [{"quantity": "the binding energy at the best place found, with the Fermi level at mid-gap unless a note says otherwise, in eV (positive for attraction)", "methods_and_checks": ["Plane-wave PAW DFT, on periodic arrays of dislocations 1 to 4 nm apart. r²SCAN relaxed the structures, and the other methods are single points. This kind of calculation missed its small check against measurements. In Si, r²SCAN binds neutral O 44% and neutral B 90% more strongly than measured, and neutral Au 53% more weakly, though measurements average over sites. A weaker check of sites, mostly against images of nitride alloys, passed with 9 of 10: in eight cases in GaN, AlN and diamond (four from one experiment) r²SCAN puts the solute on the observed side of the core, as its size alone would, and in GaN it picks the dislocation that gathers more Al, but not the one that gathers more Mg. Binding energies in other hosts, and the charge levels, are unchecked."], "members": [{"member": "Si", "note": "Its charge is 0 at the core and −1 in the perfect crystal.", "r²SCAN": 0.87, "HSE06": 0.94, "dielectric-dependent r²SCAN hybrid": 0.88}, {"member": "Ge", "note": "Its charge is −2 at the core and −2 in the perfect crystal. Its Fermi level is 48% of the way up the gap. In r²SCAN the clean cell would itself take up charge at that Fermi level, so the neutral line isn't the true reference there. Its record lists other doubts.", "r²SCAN": 0.39, "HSE06": 0.4, "dielectric-dependent r²SCAN hybrid": 0.39}], "agreement": {"margin": 0.03, "all methods": {"on_each_member's_sign": {"agree": 2, "disagree": 0}, "on_each_pair's_order": {"agree": 1, "disagree": 0}}, "HSE06 against r²SCAN": {"on_each_member's_sign": {"agree": 2, "disagree": 0}, "on_each_pair's_order": {"agree": 1, "disagree": 0}, "mean_difference": 0.04, "mean_absolute_difference_as_percent_of_the_mean_size": 6.3, "mean_absolute_difference_in_changes_between_members_as_percent_of_their_mean_size": 12.5}, "dielectric-dependent r²SCAN hybrid against r²SCAN": {"on_each_member's_sign": {"agree": 2, "disagree": 0}, "on_each_pair's_order": {"agree": 1, "disagree": 0}, "mean_difference": 0.005, "mean_absolute_difference_as_percent_of_the_mean_size": 0.8, "mean_absolute_difference_in_changes_between_members_as_percent_of_their_mean_size": 2.1}}}]}